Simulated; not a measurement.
{"material": "amorphous SiO₂/largely crystalline HfO₂ with an oxide layer of 50% Nb and 50% Ti", "family": "dipole layers between amorphous silica and largely crystalline hafnia", "design": {"dopant": "Nb", "codopant": "Ti", "share": 50}, "added_cations_1e14_per_cm2": {"Nb": 3.63, "Ti": 3.63}, "method": "Learned potentials made this structure. NEP89 quenched the two films, and PET-MAD relaxed them, and then, with every mass set to 25 u, melted the middle of the stack at 5000 K, held it at 3200 K for 4.5 ps, cooled it to 1400 K in 9 ps and then to 100 K, and relaxed it. r²SCAN at 500 eV (PAW, Γ point, dipole correction) then relaxed it for up to 12 steps, towards 0.12 eV/Å. Atoms tagged 0 stayed where the potentials put them, and those tagged 2 moved as one body. The undoped stacks' and crystalline oxides' values were calculated beforehand in the DFT code, with the same PAW files. A threshold shift is the vacuum step of a blank, which is the same stack with a layer of HfO₂, less this stack's.", "check_against_measurements": "This method missed its check: for six elements, differences between mean shifts were 0.32 V off, where 0.25 was allowed and predicting no change gives 0.44. That supports a large change's direction, and not its size. The other quantities are unchecked. No measured shift was compared for Nb. Measured with Ti alone, in other stacks: about +0.25 V for 1 nm of its oxide (Maeng et al., Applied Physics Letters 96, 082905, 2010).", "limits": "There is no silicon channel, gate metal or fixed charge, and the layer was put at the interface by hand. The potentials have no explicit long-range electrostatics. PET-MAD's energies favour large dipoles more than r²SCAN's do, so it probably exaggerates differences between layers. The slab's free faces can set its gap. The melt's height is fixed by an assumed volume for each oxide, which the added thickness mostly repeats.", "note": "This is one small glass. Its step scatters from glass to glass by 0.6 to 1.2 V, depending on the layer, so only the mean of many is a prediction. A state's shares are as the DFT code divides it among the atoms, and another division would give other shares.", "zero_of_the_shifts": "The blank only adds HfO₂ to HfO₂, which should shift nothing, yet its vacuum step lies 0.26 ± 0.05 V from that of the stack with no layer, for an unknown cause. So the zero of these shifts is unsure by about that much, and those from the blank were mostly more negative than the measured ones. This layer's mean shift is negative from the blank and positive from the stack with no layer, so the calculation doesn't show which way it moves a threshold.", "threshold_shift_of_all_cells_V": {"mean": -0.101, "standard_error": 0.06, "cells": 127, "mean_from_the_stack_with_no_layer": 0.162}, "r2SCAN": {"vacuum_step_hafnia_less_silica_eV": -1.605, "slab_gap_eV": 3.643, "highest_filled_state_shares": {"Si": 0.02, "O": 0.96, "Hf": 0.01, "Ti": 0.01, "Nb": 0.0}, "lowest_empty_state_shares": {"Si": 0.01, "O": 0.26, "Hf": 0.03, "Ti": 0.25, "Nb": 0.45}, "threshold_shift_V": 0.984, "largest_force_left_eV_per_angstrom": 0.111, "dopants": {"Nb": {"effective_coordination_number": 4.67, "oxygen_bond_angstrom": 1.916, "share_of_its_oxygens_on_Si": 0.15, "share_of_its_oxygens_on_Hf": 0.75}, "Ti": {"effective_coordination_number": 3.99, "oxygen_bond_angstrom": 1.832, "share_of_its_oxygens_on_Si": 0.5, "share_of_its_oxygens_on_Hf": 0.44}}, "Si_O_Si_bridges": 41, "oxygens_on_one_Si": 14, "O_O_bonds": 0}, "structure_from_the_learned_potentials": {"cell_angstrom": [10.5, 10.5, 30.0], "elements": "Si O O Si Si O O O O Si O O O Si O Si O Si O O O O Si O Si Si Si Si O O Si O O O Si Si Si Si O O O O Si O O O Si O O O O O O O O Si O O O O O O O O O Si O Si O Si O Si O O O Hf O O Hf O Hf Hf Hf O O Hf Hf O Hf O O O Hf O Hf O O O O O Hf Hf O O Hf O Hf O O O O O O Hf Hf O O Hf O O O O O Hf O Hf O O O Hf O Hf O O O Hf Hf O O Hf O O O O Ti O O O O Ti Nb Nb O O O O Nb Ti O O O O O O O Ti O Nb O O", "tags": "01111010111010101101110001110011001101001000010100111111110111100010000121221121212121122221121111212221221111211112212212112222221221121211212111111111111111111111111111", "positions_angstrom": [[6.169, 8.598, 8.786], [8.998, 9.452, 12.394], [10.008, 3.243, 9.725], [10.011, 9.99, 11.262], [8.319, 5.96, 11.825], [3.147, 6.063, 7.027], [0.927, 7.098, 12.034], [7.966, 6.501, 6.283], [5.217, 8.258, 10.057], [6.588, 1.225, 13.656], [10.466, 3.037, 12.229], [3.481, 0.656, 8.446], [7.004, 5.049, 11.915], [1.668, 5.991, 7.717], [5.184, 1.059, 14.46], [1.436, 3.488, 6.418], [3.018, 1.52, 12.076], [0.209, 3.595, 13.718], [7.749, 8.847, 8.977], [7.762, 3.29, 18.881], [5.032, 1.234, 10.449], [0.966, 10.342, 11.902], [9.06, 3.06, 6.763], [9.16, 4.525, 7.408], [2.323, 1.757, 8.634], [0.068, 4.065, 10.964], [5.933, 3.983, 12.495], [1.91, 6.391, 10.86], [2.502, 4.258, 5.405], [5.231, 5.897, 5.627], [8.846, 7.902, 9.668], [9.472, 5.231, 11.02], [0.892, 1.212, 9.156], [1.892, 6.64, 9.197], [4.419, 8.117, 11.478], [0.186, 6.547, 13.436], [6.396, 6.218, 6.771], [2.468, 0.043, 12.536], [6.425, 4.864, 7.708], [9.197, 1.808, 7.797], [6.791, 6.006, 15.981], [5.918, 7.503, 7.626], [6.14, 3.351, 7.131], [2.119, 2.193, 7.082], [5.834, 2.175, 8.2], [2.967, 2.773, 9.738], [3.899, 4.96, 6.054], [3.471, 9.385, 11.946], [10.445, 3.09, 5.823], [4.702, 3.563, 6.382], [0.43, 6.143, 18.84], [0.86, 5.066, 13.53], [1.508, 4.798, 10.891], [10.281, 10.052, 15.332], [4.725, 3.601, 11.493], [3.917, 2.298, 10.985], [6.735, 2.654, 12.942], [9.283, 0.733, 10.428], [7.493, 2.953, 6.248], [4.118, 0.588, 19.533], [7.991, 7.319, 10.976], [10.112, 8.775, 10.142], [9.663, 5.179, 17.051], [9.209, 6.753, 8.615], [0.376, 6.528, 6.796], [5.028, 0.92, 8.865], [6.594, 0.042, 12.554], [9.854, 1.72, 9.279], [5.696, 10.062, 8.365], [9.309, 6.097, 7.166], [1.32, 4.409, 7.777], [3.297, 3.354, 17.025], [7.34, 10.205, 22.778], [10.398, 8.574, 18.711], [2.086, 2.469, 24.543], [5.59, 3.84, 23.068], [7.557, 6.088, 18.695], [9.041, 1.134, 20.705], [3.842, 6.424, 24.171], [3.558, 6.148, 18.57], [2.09, 3.839, 23.07], [2.198, 10.21, 19.254], [9.089, 9.091, 23.071], [7.312, 8.903, 14.613], [5.593, 5.279, 24.594], [5.607, 9.727, 18.943], [0.306, 7.505, 20.446], [7.338, 7.679, 22.586], [0.342, 6.426, 24.171], [0.337, 7.678, 22.586], [9.09, 7.72, 24.544], [5.56, 6.255, 20.629], [10.467, 7.137, 16.915], [5.592, 0.029, 24.593], [2.022, 4.879, 19.222], [6.89, 0.685, 19.671], [0.338, 3.589, 19.055], [9.103, 6.257, 20.669], [2.087, 7.719, 24.546], [7.434, 8.64, 19.021], [2.089, 9.09, 23.072], [7.342, 6.425, 24.17], [3.835, 7.678, 22.587], [2.313, 10.468, 17.163], [0.34, 1.176, 24.168], [0.34, 10.203, 22.78], [0.309, 2.147, 20.478], [3.698, 8.692, 18.892], [0.331, 0.586, 19.1], [9.144, 8.844, 20.975], [0.336, 2.427, 22.584], [2.104, 6.303, 20.711], [2.175, 3.662, 20.915], [9.149, 4.824, 19.178], [7.27, 7.264, 20.527], [9.09, 0.029, 24.594], [3.833, 2.427, 22.585], [1.213, 0.903, 15.732], [0.342, 4.955, 22.781], [2.091, 0.028, 24.594], [2.074, 1.148, 20.738], [5.587, 2.47, 24.539], [1.937, 8.878, 20.827], [3.897, 7.294, 20.463], [2.093, 5.277, 24.595], [3.84, 1.176, 24.169], [9.087, 2.47, 24.54], [3.84, 4.954, 22.78], [5.588, 7.72, 24.542], [9.09, 3.841, 23.068], [7.805, 1.041, 14.728], [7.341, 1.177, 24.167], [3.839, 10.203, 22.78], [8.314, 0.069, 17.416], [3.343, 3.212, 18.673], [5.589, 9.091, 23.07], [3.764, 2.306, 20.479], [7.335, 2.43, 22.583], [5.643, 3.085, 20.857], [9.024, 10.081, 19.304], [9.091, 5.279, 24.594], [4.014, 8.943, 15.717], [7.341, 4.956, 22.778], [5.238, 4.648, 13.77], [7.198, 7.182, 17.292], [5.536, 8.816, 20.86], [4.747, 3.904, 16.607], [9.491, 3.798, 14.766], [3.105, 2.004, 16.176], [7.24, 8.888, 12.821], [3.633, 7.504, 17.068], [7.424, 2.344, 20.407], [0.334, 7.167, 14.911], [9.067, 3.605, 20.96], [8.695, 8.053, 16.613], [3.408, 6.831, 11.315], [8.487, 10.037, 15.685], [0.077, 3.697, 16.292], [1.172, 2.711, 14.667], [5.36, 0.298, 17.178], [10.418, 2.046, 16.816], [1.942, 4.294, 16.927], [2.405, 0.131, 14.182], [5.599, 8.03, 17.523], [3.908, 6.295, 15.684], [5.295, 5.176, 15.458], [5.648, 7.929, 12.528], [4.156, 0.26, 15.837], [1.851, 7.769, 17.033], [9.027, 6.479, 13.192]]}, "structure_after_r2SCAN": {"cell_angstrom": [10.5, 10.5, 30.0], "elements": "Si O O Si Si O O O O Si O O O Si O Si O Si O O O O Si O Si Si Si Si O O Si O O O Si Si Si Si O O O O Si O O O Si O O O O O O O O Si O O O O O O O O O Si O Si O Si O Si O O O Hf O O Hf O Hf Hf Hf O O Hf Hf O Hf O O O Hf O Hf O O O O O Hf Hf O O Hf O Hf O O O O O O Hf Hf O O Hf O O O O O Hf O Hf O O O Hf O Hf O O O Hf Hf O O Hf O O O O Ti O O O O Ti Nb Nb O O O O Nb Ti O O O O O O O Ti O Nb O O", "tags": "01111010111010101101110001110011001101001000010100111111110111100010000121221121212121122221121111212221221111211112212212112222221221121211212111111111111111111111111111", "positions_angstrom": [[6.169, 8.598, 8.786], [9.035, 9.446, 12.402], [10.019, 3.245, 9.711], [10.03, 9.991, 11.254], [8.337, 5.963, 11.798], [3.147, 6.063, 7.027], [0.926, 7.114, 11.987], [7.966, 6.501, 6.283], [5.237, 8.256, 10.066], [6.64, 1.229, 13.519], [10.49, 3.061, 12.219], [3.481, 0.656, 8.446], [7.003, 5.082, 11.867], [1.668, 5.991, 7.717], [5.24, 1.1, 14.34], [1.436, 3.488, 6.418], [3.009, 1.545, 12.032], [0.258, 3.634, 13.695], [7.749, 8.847, 8.977], [7.831, 3.406, 18.782], [5.031, 1.261, 10.441], [0.989, 10.34, 11.884], [9.06, 3.06, 6.763], [9.16, 4.525, 7.408], [2.323, 1.757, 8.634], [0.087, 4.071, 10.941], [5.957, 3.984, 12.428], [1.928, 6.394, 10.846], [2.502, 4.258, 5.405], [5.231, 5.897, 5.627], [8.855, 7.914, 9.656], [9.491, 5.237, 10.995], [0.892, 1.212, 9.156], [1.892, 6.64, 9.197], [4.435, 8.12, 11.48], [0.203, 6.582, 13.394], [6.396, 6.218, 6.771], [2.494, 0.061, 12.497], [6.425, 4.864, 7.708], [9.197, 1.808, 7.797], [6.868, 6.074, 15.915], [5.918, 7.503, 7.626], [6.14, 3.351, 7.131], [2.119, 2.193, 7.082], [5.834, 2.175, 8.2], [2.969, 2.798, 9.707], [3.899, 4.96, 6.054], [3.499, 9.404, 11.922], [10.445, 3.09, 5.823], [4.702, 3.563, 6.382], [0.496, 6.245, 18.77], [0.891, 5.11, 13.528], [1.53, 4.801, 10.889], [10.344, 10.128, 15.254], [4.708, 3.646, 11.459], [3.915, 2.332, 10.956], [6.782, 2.636, 12.759], [9.293, 0.74, 10.441], [7.493, 2.953, 6.248], [4.197, 0.699, 19.443], [8.017, 7.331, 10.967], [10.121, 8.792, 10.12], [9.73, 5.275, 16.984], [9.209, 6.753, 8.615], [0.376, 6.528, 6.796], [5.028, 0.92, 8.865], [6.624, 0.013, 12.451], [9.854, 1.72, 9.279], [5.696, 10.062, 8.365], [9.309, 6.097, 7.166], [1.32, 4.409, 7.777], [3.369, 3.436, 16.954], [7.41, 10.31, 22.688], [10.481, 8.687, 18.628], [2.156, 2.575, 24.453], [5.66, 3.946, 22.978], [7.626, 6.205, 18.618], [9.108, 1.252, 20.611], [3.912, 6.53, 24.081], [3.631, 6.245, 18.5], [2.16, 3.945, 22.98], [2.276, 10.313, 19.179], [9.159, 9.196, 22.98], [7.323, 8.949, 14.586], [5.662, 5.384, 24.504], [5.677, 9.84, 18.855], [0.376, 7.615, 20.363], [7.408, 7.784, 22.496], [0.412, 6.531, 24.081], [0.407, 7.783, 22.496], [9.159, 7.826, 24.454], [5.634, 6.375, 20.552], [10.523, 7.231, 16.845], [5.661, 0.135, 24.503], [2.09, 4.992, 19.143], [6.96, 0.797, 19.577], [0.399, 3.696, 18.968], [9.174, 6.372, 20.59], [2.157, 7.825, 24.456], [7.513, 8.763, 18.937], [2.159, 9.195, 22.982], [7.411, 6.531, 24.08], [3.904, 7.783, 22.497], [2.404, 10.554, 17.082], [0.41, 1.282, 24.078], [0.41, 10.309, 22.69], [0.386, 2.251, 20.389], [3.751, 8.799, 18.8], [0.412, 0.693, 19.034], [9.217, 8.962, 20.884], [0.406, 2.533, 22.494], [2.171, 6.407, 20.64], [2.243, 3.766, 20.829], [9.208, 4.935, 19.104], [7.337, 7.389, 20.44], [9.16, 0.134, 24.504], [3.903, 2.533, 22.494], [1.274, 0.964, 15.674], [0.411, 5.06, 22.691], [2.16, 0.134, 24.504], [2.153, 1.253, 20.661], [5.657, 2.576, 24.449], [2.016, 8.986, 20.748], [3.964, 7.4, 20.371], [2.162, 5.383, 24.505], [3.91, 1.282, 24.079], [9.157, 2.576, 24.45], [3.91, 5.06, 22.69], [5.657, 7.826, 24.452], [9.16, 3.947, 22.978], [7.861, 1.083, 14.59], [7.41, 1.283, 24.077], [3.909, 10.309, 22.69], [8.389, 0.169, 17.315], [3.384, 3.296, 18.597], [5.659, 9.197, 22.979], [3.831, 2.408, 20.394], [7.405, 2.535, 22.493], [5.713, 3.194, 20.77], [9.093, 10.198, 19.216], [9.161, 5.385, 24.504], [4.095, 9.013, 15.648], [7.411, 5.062, 22.688], [5.315, 4.578, 13.768], [7.254, 7.279, 17.206], [5.601, 8.925, 20.766], [4.836, 3.993, 16.598], [9.544, 3.816, 14.748], [3.202, 2.086, 16.098], [7.26, 8.871, 12.793], [3.699, 7.597, 16.969], [7.49, 2.46, 20.312], [0.361, 7.252, 14.841], [9.124, 3.715, 20.87], [8.759, 8.147, 16.539], [3.42, 6.839, 11.316], [8.545, 10.112, 15.592], [0.138, 3.766, 16.271], [1.244, 2.763, 14.625], [5.461, 0.372, 17.063], [10.5, 2.105, 16.782], [2.015, 4.375, 16.838], [2.457, 0.169, 14.138], [5.656, 8.1, 17.49], [3.961, 6.345, 15.617], [5.367, 5.237, 15.414], [5.651, 7.919, 12.54], [4.231, 0.345, 15.748], [1.912, 7.834, 16.96], [9.044, 6.47, 13.171]]}, "run_times": ["melt and quench of 2 cells with the learned potential PET-MAD, 64 runs (170 atoms): 3,146 to 6,176 s each on 4 vCPUs (AMD EPYC, Intel Xeon).", "r²SCAN relaxation, 128 runs (170 atoms): 121 to 944 s each on 16 vCPUs (AMD EPYC, Intel Xeon).", "HSE06 single point, 4 runs (170 atoms): 525 to 1,645 s each on 16 vCPUs (AMD EPYC, Intel Xeon)."]}